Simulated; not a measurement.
{"formula": "La5RhIr2", "space_group": "Cmcm", "property": "relaxed structure and formation energy", "method": {"name": "r²SCAN", "program": "our DFT code", "known_error": "On alloys and other crystals with few anions or none in our tests, it missed measured formation enthalpies by 0.05 eV per atom and volumes by 1.5% on average. Its competing phases and elements may have used any of our builds. Put on one zero, their energies agreed within 0.13 meV per atom in nine of ten, but about one magnetic run in fifty ended in another state."}, "notes": ["A learned potential took the relaxation's first steps, and DFT finished it. No distortion of lower symmetry was looked for, except any that an order of spins or orbitals brings, so the crystal may be unstable against one.", "The values with spin–orbit coupling rest on a further run, with no atom moved. All the others leave it out. In our tests on six compounds, our DFT code and VASP differed by 0.01 eV per atom on average in the coupling's effect on the formation energy.", "The hull is built from a list of measured and predicted phases of these elements, in the same method. Most of those were relaxed by a learned potential and then loosely by DFT, which in a few left the potential's cell as it was.", "In our tests the cohesive energies of 22 transition metals missed by 0.4 eV per atom on average, and a compound carries its elements' errors in proportion.", "The states at the Fermi level are averaged over about 0.1 eV.", "A label such as La1 counts that element's sites, in the structure's order.", "The formation energy is relative to double hcp La, fcc Rh and fcc Ir.", "Our list of phases has no other structure of this formula, so none was compared."], "values": {"formation_energy_eV_per_atom": -0.648, "energy_above_hull_meV_per_atom": 69, "cohesive_energy_eV_per_atom": 5.57, "band_gap_eV": 0.0, "states_at_fermi_level_per_eV_per_atom": 0.63, "unenhanced_sommerfeld_coefficient_mJ_per_K2_per_mol_of_atoms": 1.49, "density_g_per_cm3": 7.29, "volume_Å3_per_atom": 33.65, "magnetic_order": "none", "formation_energy_with_spin_orbit_eV_per_atom": -0.623, "band_gap_with_spin_orbit_eV": 0.0, "states_at_fermi_level_with_spin_orbit_per_eV_per_atom": 0.64, "dimensions_of_bonding": 3, "is_polar": false, "nearest_neighbours_Å": {"La–Ir": 2.77, "La–Rh": 2.78}, "neighbours": {"La1": "2 Rh at 2.91 Å, 2 Ir at 3.01 Å and 4 La at 3.99 Å", "La2": "3 Ir (2 at 2.87 and 1 at 3.01 Å), 1 Rh at 3.06 Å and 5 La (1 at 3.78, 2 at 3.99 and 2 at 4.00 Å)", "La3": "2 Ir at 2.77 and 2.84 Å, 1 Rh at 2.78 Å and 3 La (1 at 3.60, 1 at 3.71 and 1 at 3.78 Å)", "Rh": "6 La (2 at 2.78, 2 at 2.91 and 2 at 3.06 Å)", "Ir": "6 La at 2.77 to 3.01 Å [octahedron, angles 80 to 101°]"}, "lowest_mixture_of_other_formulas": [{"formula": "La2Ir", "space_group": "Pnma", "share_of_atoms": 0.75, "formation_energy_eV_per_atom": -0.685, "structure_is_from": "Alexandria"}, {"formula": "LaRh", "space_group": "P6_3/mmc", "share_of_atoms": 0.25, "formation_energy_eV_per_atom": -0.812, "structure_is_from": "Alexandria"}], "energy_above_that_mixture_meV_per_atom": 69}, "structure": {"cell": {"a": 5.707, "b": 13.395, "c": 14.083}, "sites": [["La", "4c", 0, 0.2475, 0.25], ["La", "8f", 0, 0.1726, 0.5669], ["La", "8f", 0, 0.4496, 0.6184], ["Rh", "4c", 0, 0.7046, 0.25], ["Ir", "8f", 0, 0.3523, 0.061]], "relaxed_in": "r²SCAN", "before_relaxation": {"source": "a calculated one from the Alexandria database", "space_group": "Cmcm", "cell": {"a": 5.754, "b": 13.329, "c": 14.123}, "sites": [["La", "4c", 0, 0.2481, 0.25], ["La", "8f", 0, 0.1701, 0.5657], ["La", "8f", 0, 0.4476, 0.6182], ["Rh", "4c", 0, 0.7106, 0.25], ["Ir", "8f", 0, 0.3509, 0.0607]]}}, "notes_on_the_results": {"notes": ["No lower state came from starting with parallel spins."]}, "run_times": {"relaxation_and_ground_state": ["The learned potential PET-MAD, first guess at the structure, which DFT may not use (16 atoms): 8 s on 4 vCPUs (AMD EPYC).", "Our DFT code, r²SCAN single point, 2 runs (16 atoms): 54 s (80 k-points, light settings) and 87 s (16 k-points, spin-polarised) on 4 vCPUs (Intel Xeon).", "Our DFT code, r²SCAN single point, 3 runs (16 atoms): from 23 s (180 k-points) to 37 s (80 k-points, spin-polarised, light settings) on 16 vCPUs (Intel Xeon), summing to 88 s.", "Our DFT code, r²SCAN relaxation (16 atoms, 80 k-points, 6 steps): 34 s on 16 vCPUs (Intel Xeon).", "Our DFT code, r²SCAN single point with band energies (16 atoms, 80 k-points, bands at 99 k-points): 47 s on 16 vCPUs (Intel Xeon).", "Our DFT code, r²SCAN single point with density of states (16 atoms, 30 k-points, 240-point k-mesh for the density of states): 23 s on 16 vCPUs (Intel Xeon).", "Our DFT code, r²SCAN+SOC single point with density of states (16 atoms, 30 k-points, 240-point k-mesh for the density of states): 2.3 min on 16 vCPUs (Intel Xeon).", "Together these used 98 vCPU-minutes."]}}